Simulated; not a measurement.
{"formula": "CsTaS3", "space_group": "P6_3mc", "property": "spin–orbit splittings at the band edges", "method": {"name": "r²SCAN with spin–orbit coupling", "program": "dft", "known_error": "In our tests on 11 semiconductors with no atom heavier than tellurium, r²SCAN's split-off energies were typically 5% under the measured ones (in Carrier and Wei, arXiv:cond-mat/0403409), while its gaps are usually too narrow, and its spin splittings have had only one test against measurement (Sakano et al., arXiv:1205.3005)."}, "notes": ["The bands, and so the gap, were made self-consistent with spin–orbit coupling, with no atom moved.", "Coordinates of k are in the reciprocal axes of the conventional cell."], "caution": "Some of these results are doubtful; see the notes after them.", "structure": {"cell": {"a": 7.277, "c": 5.995}, "sites": [["Cs", "2b", "1/3", "2/3", 0], ["Ta", "2a", 0, 0, 0.2039], ["S", "6c", 0.1561, 0.8439, 0.5003]], "relaxed_in": "r²SCAN+rVV10", "starting_structure": "a calculated one from the Materials Project"}, "values": {"r²SCAN_gap_without_the_coupling_eV": 0.56, "r²SCAN_gap_with_the_coupling_eV": 0.55, "valence_top_at": "Γ", "conduction_bottom_at": "near k = (0.04, 0, 0)", "valence_spin_splitting_meV": 0, "valence_spin_splitting_coefficient_α_eV_Å": "under 0.05", "conduction_spin_splitting_meV": 13, "conduction_spin_splitting_coefficient_α_eV_Å": 0.16}, "ground_state": {"method": "r²SCAN+rVV10", "program": "dft", "energy_above_hull_meV_per_atom": 13, "magnetic_order": "none"}, "notes_on_the_results": {"notes": ["r²SCAN's gap with the coupling, 0.55 eV, is well under HSE06's with spin–orbit coupling, 1.06, which can make the spin splittings many times too large.", "Without the coupling, neither edge is a threefold level that lies clear of the other bands, so no split-off energy is given.", "Spins at the valence edge: the band's two branches lie within 1 meV of each other. Near Γ they have no splitting that is linear in k, or one with a coefficient under 0.05 eV Å.", "Spins at the conduction edge: the band's two branches lie 13 meV apart. The edge lies 0.042 Å⁻¹ from Γ, where time reversal makes them meet, and 2.5 meV lower than the band there. Near Γ they part by 2αk, with a linear coefficient α of 0.16 eV Å across [0 0 1] and next to nothing along it. The spins circle round the point at right angles to k, in Rashba's pattern. Their component along any one axis makes up at most 50% of their squared length, with each direction of k weighted by its splitting squared. Rashba's pattern makes up 100% of the spins' squared length, with the same weights.", "The remaining notes are on the crystal's structure and ground state.", "The crystal lies 13 meV per atom above another structure of this formula, one from Alexandria in space group Pnma.", "At its size, the gap in r²SCAN+rVV10 is typically 20 to 40% too narrow, by our tests, and can be under half the real one."]}, "run_times": {"this_property": ["r²SCAN single point, 2 runs (10 atoms): 9 s (4×4×4 k-mesh) and 12 s (175 k-points) on 4 vCPUs (Intel Xeon 6975P-C).", "r²SCAN single point with band energies, 2 runs (10 atoms, 150 k-points): 13 s (bands at 3 k-points) and 27 s (bands at 68 k-points) on 4 vCPUs (Intel Xeon).", "r²SCAN+SOC single point with band energies (10 atoms, 80 k-points, with a search for the band edges over many further k-points): 32 s on 16 vCPUs (Intel Xeon).", "Together these used 13 vCPU-minutes."]}}